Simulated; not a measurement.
{"formula": "Ti2Co", "space_group": "Cmcm", "property": "optical response and colour of a metal", "method": {"name": "r²SCAN", "program": "dft", "known_error": "In our tests on 21 metals, its reflectance near 633 nm missed the measured one by 4 percentage points in the median, but by 19 to 28 in copper, TiN and AuAl₂, and in an earlier test by 38 in VN."}, "notes": ["The spectrum is that of independent particles, without local fields or spin–orbit coupling. The free electrons' damping isn't calculated, but taken as 0.1 eV. The transitions between bands are smeared by 0.1 eV, and their lifetimes, which would smooth peaks and dips, are left out.", "A reflectance is a flat surface's at normal incidence, and the colour is that of its mirror reflection in daylight. They and ε are means over polarisations. The film is free-standing and has that mean ε, and the sunlight is AM1.5G. The sphere is far smaller than the wavelength, and a value for a range is a mean over photon energy. The dip is the lowest clear local minimum from 390 to 750 nm, and its place is only rough.", "These are the figures of the magnetic order that is given, and can change much with that order. The plasma energy and colour can be far off if the moments are false.", "The lowest plasmon is taken as the first energy at which ε₁ rises through zero with an ε₂ under 2, or under 5 if that zero is sharp. The strongest peak of energy loss can lie far higher. Over 8 eV ε₁ often grazes zero, so the plasmon can be many eV wide, and another zero could have counted. Its energy hasn't been tested against measurement.", "The remaining notes are on the crystal's structure and ground state.", "r²SCAN puts the magnetic metals Cr, Fe and Co too low in energy beside many of their compounds, so one that has been made can seem unstable, most of all where that element is among its competing phases.", "r²SCAN can give a metal moments that are too large, or that the real one lacks, and can choose the wrong order."], "caution": "The crystal's structure or ground state is in some doubt; see the notes after the results.", "structure": {"cell": {"a": 3.073, "b": 13.216, "c": 4.283}, "sites": [["Ti", "4c", 0, 0.0779, 0.25], ["Ti", "4c", 0, 0.7631, 0.25], ["Co", "4c", 0, 0.4216, 0.25]], "relaxed_in": "r²SCAN", "starting_structure": "a calculated one from the Open Quantum Materials Database"}, "values": {"unscreened_plasma_energy_of_free_electrons_eV": 3.26, "least_unscreened_plasma_energy_over_polarisations_eV": 2.39, "polarisation_of_plasmon_and_onset": "along a", "lowest_plasmon_eV": 16.36, "interband_onset_eV": null, "reflectance_percent": {"450 nm": 54, "550 nm": 53, "633 nm": 53, "650 nm": 53}, "permittivity_at_633_nm": {"ε1": 4.7, "ε2": 23}, "dip_in_reflectance": {"wavelength_nm": 600, "reflectance_percent": 52}, "interband_ε2": {"0.5 eV": 65, "0.75 eV": 37, "1 eV": 36, "1.25 eV": 31, "1.5 eV": 29, "2 eV": 22, "3 eV": 21, "5 eV": 8.9}, "colour_CIELAB": {"L*": 78, "a*": 0, "b*": -1, "C*": 1}, "sunlight_absorbed_by_an_opaque_piece_percent": 43, "daylight_through_a_10_nm_film_percent": 19, "width_of_hyperbolic_range_eV": 0.0, "absorption_of_a_small_sphere_in_water_um2_per_um3": {"400 to 700 nm": 11, "700 to 1350 nm": 4.4}, "mean_interband_ε2_from_800_to_2500_nm": 37}, "ground_state": {"method": "r²SCAN", "program": "dft", "energy_above_hull_meV_per_atom": 43, "magnetic_order": "ferrimagnetic"}, "notes_on_the_results": {"notes": ["The free electrons' plasma energy is 3.26 eV (3.7 along a, 2.4 along b and 3.5 along c). The plasmon is given for light polarised along a, where the crystal conducts best. That polarisation's ε₁ first rises through zero at 0.77 eV, but with an ε₂ of 36 that is too damped to count as a plasmon. The lowest zero that is sharp, or has little loss, is the plasmon at 16.36 eV.", "For light polarised along a, the ε₂ of the transitions between bands is already over 1 at 0.3 eV, the lowest energy that is looked at, so no onset is given. A clear window, in which it stays under 1 just above the plasmon, is looked for only where the plasmon lies under 5 eV.", "At 633 nm, depending on the polarisation, it reflects 51% along a, 54% along b and 54% along c, a contrast of 3 points.", "The absorption of a small sphere of it in water has no strong, clear peak between 0.5 and 5 eV, but rises to 56 μm² per μm³ by 5 eV. The sphere's plasmon needs ε₁ near −3.5 and a small ε₂.", "From 2.76 eV to 3.40 eV, ε₁ is negative for one polarisation and positive for another, and that is the widest of several such stretches. But to count as hyperbolic it has to be larger in size than ε₂ in both, and no such range is 0.05 eV wide. Within that stretch it comes nearest at 3.16 eV, where ε is −3.2 + 19i along a, 4.2 + 20i along b and −2.2 + 23i along c.", "The remaining notes are on the crystal's structure and ground state.", "Another structure of this formula, one built by analogy with a form of Ti₂Rh, in space group I4/mmm, lies 29 meV per atom below the crystal."]}, "run_times": {"this_property": ["r²SCAN single point with independent-particle optics (6 atoms, 1,080 k-points, 540-point k-mesh for the optics, 101 bands, k·p interpolation between the k-points, spin-polarised): 3.2 min on 4 vCPUs (Intel Xeon)."]}}